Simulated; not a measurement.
{"formula": "Na4CoPoO6", "space_group": "P2/c", "property": "orbital make-up of the electronic states", "method": {"name": "r²SCAN+U (U = 2.3 eV on Co), with Löwdin's projections of the states", "program": "our DFT code", "known_error": "In our tests on eleven compounds of Cr to Ni, VASP's U, which acts on other orbitals than our DFT code's, gave the d states 1 to 9 points more of the valence edge, in one made the lowest empty state another band's, and moved the d states' centre up by up to 0.4 eV and the anion's p down by up to 0.6 in the five where those were compared, while another choice of orbitals often changes a share by 10 to 60% of itself."}, "notes": ["Our DFT code projects the states on free atoms' orbitals, made orthogonal by Löwdin's method, and our own script averages over energy, so counts and shares are approximate.", "A shell's centre is the mean energy of the middle 80% of its filled states, over all its element's atoms, and its marks are the means around their 10% and 90% points. Its count includes its share of the bonds, so a formally empty shell has one too.", "What a shell has below the lowest energy that is counted, as in the 2s bands of N, O and F, is left out, so its count can be short.", "Energies are from the valence-band top, and states are counted down to −12 eV. A shell may have gaps between its marks, so its centre is a mean and needn't be a level. Weight in a distant band can pull a mark far out, and the centre too.", "The U lowers the filled states of the shell that it acts on and raises the empty ones, so these figures depend on its size.", "The shares of the highest filled and the lowest empty state are means over any states that are degenerate with them. Those within 0.3 eV can differ, since a flatter band nearby can outweigh that state.", "These states are calculated without spin–orbit coupling, which would split Po 6p.", "The remaining notes are on the crystal's structure and ground state.", "Nearly all the compounds of Po from which the hull is built are copies of like elements' compounds, so a missing competing phase is likelier than usual.", "In our tests on oxides, the gap in r²SCAN with a U missed measured ones by 0.5 eV on average, and was about as often too wide as too narrow.", "r²SCAN+U can choose the wrong magnetic order, or give one to a crystal that really has none."], "caution": "Some of these results are doubtful; see the notes after them.", "values": {"filled_shells": {"Co 3d": {"electrons_per_atom": 7.2, "centre_eV": -2.39, "lower_mark_eV": -4.9, "upper_mark_eV": -0.1}, "Po 6p": {"electrons_per_atom": 1.4, "centre_eV": -4.85, "lower_mark_eV": -5.3, "upper_mark_eV": -3.5}, "O 2p": {"electrons_per_atom": 5.1, "centre_eV": -2.26, "lower_mark_eV": -4.8, "upper_mark_eV": -0.9}}, "shares_within_0.3_eV_of_the_valence_band_top_percent": {"Co 3d": 50, "O 2p": 48, "the rest": 2}, "shares_within_0.3_eV_of_the_conduction_band_bottom_percent": {"O 2p": 54, "Co 3d": 4, "the rest": 43}, "shares_of_the_highest_filled_state_percent": {"O 2p": 73, "Co 3d": 25, "the rest": 2}, "shares_of_the_lowest_empty_state_percent": {"O 2p": 49, "Co 3d": 2, "the rest": 49}, "other_spins_edge_below_the_valence_band_top_eV": 0.02, "other_spins_edge_above_the_conduction_band_bottom_eV": 0.14, "top_and_bottom_have_opposite_spins": false}, "structure": {"cell": {"a": 5.725, "b": 9.699, "c": 5.539, "beta": 109.33}, "sites": [["Na", "2e", 0, 0.0718, 0.25], ["Na", "2e", 0, 0.4226, 0.25], ["Na", "2e", 0, 0.7583, 0.25], ["Na", "2f", 0.5, 0.5827, 0.25], ["Co", "2f", 0.5, 0.9163, 0.25], ["Po", "2f", 0.5, 0.2465, 0.25], ["O", "4g", 0.27, 0.391, 0.0299], ["O", "4g", 0.2935, 0.0847, 0.022], ["O", "4g", 0.2912, 0.2312, 0.4905]], "relaxed_in": "r²SCAN+U (U = 2.3 eV on Co)", "starting_structure": "a guess, made by putting other elements into another crystal's structure, with its cell estimated from like compounds, by learned potentials and a fit to DFT's volumes"}, "ground_state": {"method": "r²SCAN+U", "program": "our DFT code", "energy_above_hull_meV_per_atom": 24, "magnetic_order": "ferromagnetic", "kind_of_order_is_decided_in_this_method": false}, "notes_on_the_results": {"notes": ["The rest of the states lies in shells that aren't named, such as most elements' outer s, or in no orbital, as between the atoms. At the conduction-band bottom it is so large that the named shells are a poor description. Most metals' empty p shells aren't projected on, so their neighbours' counts and shares take in part of that weight.", "The remaining notes are on the crystal's structure and ground state.", "The magnetic order is undecided, since the lowest states are too close to rank with confidence.", "The electrons with a U may settle in several states, and this is the lowest that a search found in this cell."]}, "run_times": {"this_property": ["Our DFT code, r²SCAN+U single point with density of states (24 atoms, 75 k-points, 660-point k-mesh for the density of states, spin-polarised): 3.4 min on 16 vCPUs (Intel Xeon)."]}}